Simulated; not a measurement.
{"formula": "Ca3UO6", "space_group": "R-3", "property": "infrared spectrum", "method": {"name": "r²SCAN, from the harmonic vibrations at Γ and the Born charges", "program": "dft", "known_error": "In our tests of r²SCAN on 200 measured infrared and Raman lines of 41 crystals, half of the frequencies were within 1.6% and nine in ten within 7%, soft ones worst, but no intensity was compared with a measurement."}, "notes": ["By symmetry, the optical modes are 9Ag + 9Eg, seen in Raman spectra alone; and 10Au + 10Eu, seen in infrared spectra alone.", "Only a few kinds of bond are examined in naming a mode's motion, so it may also stretch others.", "The lines are at their harmonic, transverse frequencies. Stability away from Γ wasn't calculated. Intensities are areas, averaged over directions and for a mole of the formula as it's written. A relative one has the largest as 100, and is null where symmetry forbids the line. Brackets give the direction of the field that is absorbed. Only the main shares of the kinetic energy are given.", "In our test on UO₂F₂, two programs' U–O stretches differed by 5 to 7%.", "The values leave out spin–orbit coupling.", "The remaining notes are on the crystal's structure and ground state.", "Where empty 5f levels set the gap, that in r²SCAN can be far narrower than a hybrid functional's, and we haven't tested it against measurement.", "With spin–orbit coupling a gap in r²SCAN is usually too narrow, so it needn't be nearer the real one than the gap without."], "values": {"infrared_active_lines": 20, "strongest_line_cm-1": 508, "its_intensity_km_per_mol": 2573, "total_intensity_km_per_mol": 7555, "highest_polar_longitudinal_frequency_cm-1": 679, "lines": [{"frequency_cm-1": 96, "symmetry": "Au (∥ c)", "relative_intensity": 0, "raman_active": false, "kinetic_energy": "U 76%", "motion": "shifts UO₆ groups"}, {"frequency_cm-1": 99, "symmetry": "Eu (⊥ c)", "relative_intensity": 0, "raman_active": false, "kinetic_energy": "U 72%", "motion": "shifts UO₆ groups"}, {"frequency_cm-1": 150, "symmetry": "Eu (⊥ c)", "relative_intensity": 1, "raman_active": false, "kinetic_energy": "Ca 63%, O 25%"}, {"frequency_cm-1": 170, "symmetry": "Eg", "relative_intensity": null, "raman_active": true, "kinetic_energy": "Ca 65%, O 35%"}, {"frequency_cm-1": 191, "symmetry": "Ag", "relative_intensity": null, "raman_active": true, "kinetic_energy": "Ca 90%"}, {"frequency_cm-1": 195, "symmetry": "Au (∥ c)", "relative_intensity": 0, "raman_active": false, "kinetic_energy": "Ca 82%"}, {"frequency_cm-1": 204, "symmetry": "Eg", "relative_intensity": null, "raman_active": true, "kinetic_energy": "O 68%, Ca 32%", "motion": "turns UO₆ groups"}, {"frequency_cm-1": 208, "symmetry": "Au (∥ c)", "relative_intensity": 3, "raman_active": false, "kinetic_energy": "Ca 68%, U 29%"}, {"frequency_cm-1": 209, "symmetry": "Ag", "relative_intensity": null, "raman_active": true, "kinetic_energy": "Ca 91%"}, {"frequency_cm-1": 223, "symmetry": "Eu (⊥ c)", "relative_intensity": 9, "raman_active": false, "kinetic_energy": "Ca 68%, O 23%"}, {"frequency_cm-1": 233, "symmetry": "Eg", "relative_intensity": null, "raman_active": true, "kinetic_energy": "Ca 61%, O 39%"}, {"frequency_cm-1": 236, "symmetry": "Ag", "relative_intensity": null, "raman_active": true, "kinetic_energy": "O 88%", "motion": "turns UO₆ groups"}, {"frequency_cm-1": 243, "symmetry": "Eu (⊥ c)", "relative_intensity": 14, "raman_active": false, "kinetic_energy": "Ca 65%, U 21%"}, {"frequency_cm-1": 247, "symmetry": "Au (∥ c)", "relative_intensity": 3, "raman_active": false, "kinetic_energy": "Ca 62%, O 33%"}, {"frequency_cm-1": 257, "symmetry": "Eg", "relative_intensity": null, "raman_active": true, "kinetic_energy": "Ca 63%, O 37%"}, {"frequency_cm-1": 270, "symmetry": "Ag", "relative_intensity": null, "raman_active": true, "kinetic_energy": "O 93%", "motion": "turns UO₆ groups"}, {"frequency_cm-1": 285, "symmetry": "Eg", "relative_intensity": null, "raman_active": true, "kinetic_energy": "Ca 68%, O 32%"}, {"frequency_cm-1": 287, "symmetry": "Eu (⊥ c)", "relative_intensity": 2, "raman_active": false, "kinetic_energy": "O 72%, Ca 27%", "motion": "bends UO₆ groups"}, {"frequency_cm-1": 289, "symmetry": "Au (∥ c)", "relative_intensity": 0, "raman_active": false, "kinetic_energy": "O 94%", "motion": "bends UO₆ groups"}, {"frequency_cm-1": 296, "symmetry": "Ag", "relative_intensity": null, "raman_active": true, "kinetic_energy": "Ca 91%"}, {"frequency_cm-1": 297, "symmetry": "Au (∥ c)", "relative_intensity": 17, "raman_active": false, "kinetic_energy": "O 83%, Ca 16%", "motion": "bends UO₆ groups"}, {"frequency_cm-1": 313, "symmetry": "Eu (⊥ c)", "relative_intensity": 3, "raman_active": false, "kinetic_energy": "O 84%, Ca 16%", "motion": "bends UO₆ groups"}, {"frequency_cm-1": 327, "symmetry": "Eu (⊥ c)", "relative_intensity": 39, "raman_active": false, "kinetic_energy": "O 86%", "motion": "bends UO₆ groups"}, {"frequency_cm-1": 336, "symmetry": "Au (∥ c)", "relative_intensity": 9, "raman_active": false, "kinetic_energy": "O 83%", "motion": "bends UO₆ groups"}, {"frequency_cm-1": 340, "symmetry": "Eg", "relative_intensity": null, "raman_active": true, "kinetic_energy": "O 96%", "motion": "bends UO₆ groups"}, {"frequency_cm-1": 350, "symmetry": "Ag", "relative_intensity": null, "raman_active": true, "kinetic_energy": "O 96%", "motion": "bends UO₆ groups"}, {"frequency_cm-1": 368, "symmetry": "Ag", "relative_intensity": null, "raman_active": true, "kinetic_energy": "O 97%", "motion": "bends UO₆ groups"}, {"frequency_cm-1": 387, "symmetry": "Eg", "relative_intensity": null, "raman_active": true, "kinetic_energy": "O 98%", "motion": "bends UO₆ groups"}, {"frequency_cm-1": 393, "symmetry": "Eu (⊥ c)", "relative_intensity": 16, "raman_active": false, "kinetic_energy": "O 80%", "motion": "bends UO₆ groups"}, {"frequency_cm-1": 408, "symmetry": "Au (∥ c)", "relative_intensity": 5, "raman_active": false, "kinetic_energy": "O 75%, Ca 16%", "motion": "bends UO₆ groups"}, {"frequency_cm-1": 470, "symmetry": "Eg", "relative_intensity": null, "raman_active": true, "kinetic_energy": "O 97%", "motion": "stretches U–O antisymmetrically"}, {"frequency_cm-1": 508, "symmetry": "Au (∥ c)", "relative_intensity": 12, "raman_active": false, "kinetic_energy": "O 88%", "motion": "stretches U–O antisymmetrically"}, {"frequency_cm-1": 508, "symmetry": "Eu (⊥ c)", "relative_intensity": 100, "raman_active": false, "kinetic_energy": "O 92%", "motion": "stretches U–O antisymmetrically"}, {"frequency_cm-1": 539, "symmetry": "Au (∥ c)", "relative_intensity": 42, "raman_active": false, "kinetic_energy": "O 94%", "motion": "stretches U–O antisymmetrically"}, {"frequency_cm-1": 549, "symmetry": "Eu (⊥ c)", "relative_intensity": 16, "raman_active": false, "kinetic_energy": "O 90%", "motion": "stretches U–O antisymmetrically"}, {"frequency_cm-1": 557, "symmetry": "Eg", "relative_intensity": null, "raman_active": true, "kinetic_energy": "O 97%", "motion": "stretches U–O antisymmetrically"}, {"frequency_cm-1": 713, "symmetry": "Ag", "relative_intensity": null, "raman_active": true, "kinetic_energy": "O 99%", "motion": "stretches U–O symmetrically"}, {"frequency_cm-1": 728, "symmetry": "Ag", "relative_intensity": null, "raman_active": true, "kinetic_energy": "O 99%", "motion": "stretches U–O symmetrically"}]}, "structure": {"cell": {"a": 9.623, "c": 11.394}, "sites": [["Ca", "18f", 0.0385, 0.2673, 0.2109], ["U", "3a", 0, 0, 0], ["U", "3b", 0, 0, 0.5], ["O", "18f", 0.0261, 0.181, 0.8862], ["O", "18f", 0.0296, 0.1994, 0.4057]], "relaxed_in": "r²SCAN", "starting_structure": "a calculated one from the Materials Project"}, "ground_state": {"method": "r²SCAN", "program": "dft", "energy_above_hull_meV_per_atom": 0, "magnetic_order": "none"}, "notes_on_the_results": {"notes": ["The Born charges, as means over directions and each element's atoms, are 2.44 for Ca, 5.20 for U and −2.09 for O. A line's dipole needn't follow from the mean Born charges, since their principal values run from −3.53 to −1.23 for O."]}, "run_times": {"this_property": ["r²SCAN DFPT Γ-point phonons, permittivity and Born charges with their ground state (20 atoms, 54 k-points, 96-point k-mesh for the field's response in a reduced basis): 41 min on 4 vCPUs (Intel Xeon 6975P-C)."]}}